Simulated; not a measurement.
{"formula": "NbB", "space_group": "Cmcm", "property": "orbital make-up of the electronic states", "method": {"name": "r²SCAN, with Löwdin's projections of the states", "program": "our DFT code", "known_error": "In our tests on 61 crystals, our DFT code and VASP agreed within 0.05 eV on a centre and 1 point on a share nine times in ten, but another choice of orbitals often changes a share by 10 to 60% of itself, and typically moves a centre by 0.1 eV, or by 0.3 for an early metal's d and 0.7 for a metal's p."}, "notes": ["Our DFT code projects the states on free atoms' orbitals, made orthogonal by Löwdin's method, and our own script averages over energy, so counts and shares are approximate.", "A shell's centre is the mean energy of the middle 80% of its filled states, over all its element's atoms, and its marks are the means around their 10% and 90% points. Its count includes its share of the bonds, so a formally empty shell has one too.", "Energies are from the Fermi level, and states are counted down to −17 eV. A shell may have gaps between its marks, so its centre is a mean and needn't be a level. Weight in a distant band can pull a mark far out, and the centre too.", "Densities of states are of both spins, and are converged to about 5%, except beside narrow peaks and in dips. Those at the Fermi level are averaged over about 0.1 eV, so beside a steep edge they take in its tail.", "The rest of the states lies in shells that aren't named, such as most elements' outer s, or in no orbital, as between the atoms. Most metals' empty p shells aren't projected on, so their neighbours' counts and shares take in part of that weight."], "structure": {"cell": {"a": 3.299, "b": 8.744, "c": 3.166}, "sites": [["Nb", "4c", 0, 0.1453, 0.25], ["B", "4c", 0, 0.4417, 0.25]], "relaxed_in": "r²SCAN", "starting_structure": "a measured one from the Crystallography Open Database"}, "values": {"filled_shells": {"Nb 4d": {"electrons_per_atom": 4.1, "centre_eV": -3.07, "lower_mark_eV": -7.0, "upper_mark_eV": -1.0}, "B 2p": {"electrons_per_atom": 2.5, "centre_eV": -4.32, "lower_mark_eV": -8.3, "upper_mark_eV": -2.1}}, "states_at_the_fermi_level_per_eV_per_atom": 0.23, "mean_states_per_eV_per_atom_in_ranges_from_the_fermi_level": {"−1.5 to 0 eV": 0.29, "−0.3 to 0 eV": 0.17, "0 to 0.3 eV": 0.27, "0 to 1.5 eV": 0.35}, "shares_at_the_fermi_level_percent": {"Nb 4d": 88, "B 2p": 9, "the rest": 3}, "states_at_the_fermi_level_per_eV_per_atom_of_its_element": {"Nb 4d": 0.41, "B 2p": 0.043}}, "ground_state": {"method": "r²SCAN", "program": "our DFT code", "energy_above_hull_meV_per_atom": 0, "magnetic_order": "none"}, "notes_on_the_results": {"notes": ["Within 1.5 eV of the Fermi level the density of states, per eV and atom and averaged over about 0.1 eV, is highest (0.64) at the lower end of that range. Within 1.5 eV of the Fermi level it is lowest (0.15) at −0.30 eV."]}, "run_times": {"this_property": ["Our DFT code, r²SCAN single point with density of states (4 atoms, 1,584 k-points, 21×21×21 k-mesh for the density of states): 11 s on 16 vCPUs (AMD EPYC)."]}}